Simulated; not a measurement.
{"formula": "Fr2NaCrH6", "space_group": "P-3m1", "property": "band gap", "method": {"name": "HSE06, without phonons or spin–orbit coupling, but for the values that name the coupling", "program": "dft", "known_error": "In our tests on 44 magnetic insulators of 3d metals, HSE06 missed the measured gap, mostly an edge of absorption, by 0.7 eV on average, and was usually too wide."}, "notes": ["Whether the gap is direct is judged in the zone of the magnetic cell, which is twice as large as the crystal's primitive cell and folds its bands.", "HSE06 can open a false gap in a magnetic chalcogenide, pnictide or intermetallic compound of V, Cr, Fe, Co or Ni that is really a metal, or make a real gap far too wide: in one of our tests three times the measured one.", "Excitations within a partly filled d shell can absorb light far below this gap.", "That is with the moments along c, and is only an estimate, since a magnet's band edges may be other states in the two methods.", "The remaining notes are on the crystal's structure and ground state.", "Nearly all the compounds of Fr from which the hull is built are copies of like elements' compounds, so a missing competing phase is likelier than usual.", "r²SCAN can choose the wrong magnetic order, or give one to a crystal that really has none."], "values": {"band_gap_eV": 4.72, "gap_type": "direct", "least_direct_gap_eV": 4.72, "band_gap_with_spin_orbit_eV": 4.71}, "structure": {"cell": {"a": 6.457, "c": 5.608}, "sites": [["Fr", "2d", "1/3", "2/3", 0.2814], ["Na", "1a", 0, 0, 0], ["Cr", "1b", 0, 0, 0.5], ["H", "6i", 0.1273, 0.8727, 0.6839]], "relaxed_in": "r²SCAN", "starting_structure": "a guess, made by putting other elements into another crystal's structure, with its cell estimated from like compounds, by learned potentials and a fit to DFT's volumes"}, "ground_state": {"method": "r²SCAN", "program": "dft", "energy_above_hull_meV_per_atom": 0, "band_gap_eV": 3.21, "band_gap_with_spin_orbit_eV": 3.2, "magnetic_order": "antiferromagnetic"}, "notes_on_the_results": {"notes": ["The gap with spin–orbit coupling is HSE06's, less the 0.01 eV that the coupling takes from the gap in r²SCAN on this structure."]}, "run_times": {"this_property": ["HSE06 single point with band energies (20 atoms, 18 k-points, bands at 6 k-points, spin-polarised): 68 s on 32 vCPUs (Intel Xeon)."]}}